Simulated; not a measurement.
{"formula": "InSe", "space_group": "P-6m2", "property": "refractive index and optical absorption", "method": {"name": "r²SCAN+rVV10 by independent particles, moved to HSE06's gap, without excitons, local fields, phonons or spin–orbit coupling", "program": "dft", "known_error": "In our tests on 54 crystals with direct gaps over 1.2 eV, it missed the refractive index measured below the gap by 3% on average, while Abbe numbers were about a quarter too high, and absorption near the edge was often only half the measured."}, "notes": ["Local fields would lower the index and the absorption most for light polarised perpendicular to its layers. In our tests on four layered semiconductors, that index less the one within the layers was 0.2 to 0.6 too high, so a large birefringence may be half the real one, and a small one many times too small or of the wrong sign.", "The onsets share the error of HSE06's gap. In our tests on 150 semiconductors to which it gave 1 to 4 eV, HSE06 missed the measured gap by 0.3 eV on average, and was up to about 1 eV too narrow in ionic ones."], "caution": "Some of these results are doubtful; see the notes after them.", "values": {"refractive_index_at_long_wavelengths": 2.75, "electronic_permittivity": 7.58, "refractive_index_at_589_nm": 3.0, "refractive_index_at_589_nm_by_polarisation": {"across c": 2.97, "along c": 3.07}, "birefringence_at_long_wavelengths": 0.182, "birefringence_at_589_nm": 0.102, "abbe_number": null, "onset_of_direct_absorption_at_1_per_μm_eV": 1.25, "onset_above_band_gap_eV": 0.1, "onset_of_direct_absorption_at_10_per_μm_eV": 3.12, "direct_absorption_at_589_nm_per_μm": 2.6, "efficiency_of_an_ideal_solar_cell_0.5_μm_thick_by_direct_absorption_percent": 27.6}, "measured": ["Measured on InSe (R3m): electronic permittivity 7.4 (in the basal plane).", "Measured on InSe (layered, R3m): electronic permittivity 7 (along c, reflectivity)."], "structure": {"cell": {"a": 4.019, "c": 16.835}, "sites": [["In", "2g", 0, 0, 0.0827], ["In", "2h", "1/3", "2/3", 0.4173], ["Se", "2g", 0, 0, 0.342], ["Se", "2i", "2/3", "1/3", 0.158]], "relaxed_in": "r²SCAN+rVV10", "starting_structure": "a calculated one from the Materials Project"}, "ground_state": {"method": "r²SCAN+rVV10", "program": "dft", "energy_above_hull_meV_per_atom": 0, "magnetic_order": "none"}, "notes_on_the_results": {"notes": ["Every transition is moved up by 0.35 eV, which makes the least direct gap 1.15 eV, as in HSE06. That is also its band gap.", "The transition across r²SCAN+rVV10's least direct gap, at Γ, is allowed: its Kane energy 2|p|²/m is 3.1 eV, as a mean over polarisations (0.00 across c and 9.2 along c).", "Some polarisation reaches 1 per μm at 1.16 eV, and at 2.37 eV all of them do, a spread of 1.20 eV. By axis, it is first reached at 2.37 eV across c and 1.16 eV along c.", "Up to 8 eV, the mean ε₂, smoothed, has peaks of 13 at 4.9 eV and 8.9 at 7.1 eV.", "Light of 589 nm lies above the direct gap, so the index there is the real part of a complex one, which we haven't tested and which can change fast with the wavelength. The mean index rises by 0.2301 from 656 to 486 nm, for an Abbe number of 8.7, which doesn't count, since the crystal absorbs at or near those wavelengths.", "Sunlight (AM1.5G) offers 42.5 mA/cm² above the band gap of 1.15 eV, of which a film 500 nm thick on a mirror, with no reflection at its front, absorbs 35.2. With only the radiative loss of a perfect absorber with that gap, a film's efficiency would be 27.6%.", "The remaining notes are on the crystal's structure and ground state.", "At its size, the gap in r²SCAN+rVV10 is typically 20 to 40% too narrow, by our tests, and can be under half the real one."]}, "run_times": {"this_property": ["HSE06 single point (8 atoms, 98 k-points): 51 s on 16 vCPUs (Intel Xeon).", "r²SCAN+rVV10 single point with independent-particle optics, 2 runs (8 atoms, 243 k-points): 33 s (1 k-point for the optics, 14 empty bands) and 4.6 min (42 empty bands) on 4 vCPUs.", "Together these used 34 vCPU-minutes."]}}